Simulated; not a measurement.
{"formula": "Sc2RhAl", "space_group": "Fm-3m", "property": "plasma frequency and Fermi velocity", "method": {"name": "r²SCAN", "program": "The DFT code and BoltzTraP2 26.3.1", "known_error": "In our tests on 28 metals, its plasma frequencies missed the measured ones by 13% in the median and were mostly too high, most of all in the magnets Fe and FeSn, at 1.7 and 2.6 times the measured."}, "notes": ["BoltzTraP2 interpolated the bands from 256 irreducible k-points. The sums over the Fermi surface are at 300 K, without spin–orbit coupling. The plasma frequency is Drude's, unscreened. All electrons are taken to have one mean free path λ, which isn't calculated. Correlations that make electrons heavier are left out."], "caution": "The crystal's structure or ground state is in some doubt; see the notes after the results.", "values": {"plasma_frequency_eV": 4.3, "rms_fermi_velocity_1e5_m_per_s": 5.07, "resistivity_times_mean_free_path_1e-16_ohm_m2": 14.1}, "structure": {"cell": {"a": 6.602}, "sites": [["Sc", "8c", 0.25, 0.25, 0.25], ["Rh", "4a", 0, 0, 0], ["Al", "4b", 0.5, 0.5, 0.5]], "relaxed_in": "r²SCAN", "starting_structure": "a calculated one from the Alexandria database"}, "ground_state": {"method": "r²SCAN", "program": "dft", "energy_above_hull_meV_per_atom": 85, "magnetic_order": "none"}, "notes_on_the_results": {"notes": ["On their own k-mesh, these sums have 0.49 states per eV and atom at the Fermi level.", "The remaining notes are on the crystal's structure and ground state.", "Another structure of this formula, one from Alexandria in space group P4/mmm, lies 55 meV per atom below the crystal."]}, "run_times": {"this_property": ["r²SCAN single point with band energies, 5 runs (4 atoms, 9×9×9 k-mesh): from 6 s (bands at 45 k-points) to 11 s (bands at 320 k-points) on 4 vCPUs (Intel Xeon), summing to 45 s.", "BoltzTraP2, band interpolation and Boltzmann transport, 3 runs (4 atoms, 4 bands): from 6 s (45 irreducible k-points) to 8 s (256 irreducible k-points) on 4 vCPUs (AMD EPYC), summing to 22 s.", "Together these used 4.5 vCPU-minutes."]}}